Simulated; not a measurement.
{"formula": "VAu8Al2", "space_group": "Cm", "property": "orbital make-up of the electronic states", "method": {"name": "r²SCAN, with Löwdin's projections of the states", "program": "our DFT code", "known_error": "In our tests on 61 crystals, our DFT code and VASP agreed within 0.05 eV on a centre and 1 point on a share nine times in ten, but another choice of orbitals often changes a share by 10 to 60% of itself, and typically moves a centre by 0.1 eV, or by 0.3 for an early metal's d and 0.7 for a metal's p."}, "notes": ["Our DFT code projects the states on free atoms' orbitals, made orthogonal by Löwdin's method, and our own script averages over energy, so counts and shares are approximate.", "A shell's centre is the mean energy of the middle 80% of its filled states, over all its element's atoms, and its marks are the means around their 10% and 90% points. Its count includes its share of the bonds, so a formally empty shell has one too.", "Energies are from the Fermi level, and states are counted down to −12 eV, or −17 for V 3d and Al 3p. A shell may have gaps between its marks, so its centre is a mean and needn't be a level. Weight in a distant band can pull a mark far out, and the centre too.", "Densities of states are of both spins, and are converged to about 5%, except beside narrow peaks and in dips. Those at the Fermi level are averaged over about 0.1 eV, so beside a steep edge they take in its tail.", "The rest of the states lies in shells that aren't named, such as most elements' outer s, or in no orbital, as between the atoms. Most metals' empty p shells aren't projected on, so their neighbours' counts and shares take in part of that weight.", "These states are calculated without spin–orbit coupling, which would split Au 5d.", "The remaining notes are on the crystal's structure and ground state.", "r²SCAN can give a metal moments that are too large, or that the real one lacks, and can choose the wrong order."], "values": {"filled_shells": {"V 3d": {"electrons_per_atom": 3.8, "centre_eV": -1.43, "lower_mark_eV": -5.1, "upper_mark_eV": -0.3}, "Au 5d": {"electrons_per_atom": 9.7, "centre_eV": -4.94, "lower_mark_eV": -6.7, "upper_mark_eV": -3.1}, "Al 3p": {"electrons_per_atom": 2.5, "centre_eV": -4.44, "lower_mark_eV": -7.7, "upper_mark_eV": -0.8}}, "states_at_the_fermi_level_per_eV_per_atom": 0.34, "mean_states_per_eV_per_atom_in_ranges_from_the_fermi_level": {"−1.5 to 0 eV": 0.43, "−0.3 to 0 eV": 0.38, "0 to 0.3 eV": 0.37, "0 to 1.5 eV": 0.36}, "shares_at_the_fermi_level_percent": {"V 3d": 28, "Al 3p": 17, "Au 5d": 16, "the rest": 39}, "states_at_the_fermi_level_per_eV_per_atom_of_its_element": {"V 3d": 1.04, "Au 5d": 0.076, "Al 3p": 0.33}}, "structure": {"cell": {"a": 7.514, "b": 12.898, "c": 4.737, "beta": 123.59}, "sites": [["V", "2a", 0, 0, 0], ["Au", "2a", 0.332, 0, 0.7037], ["Au", "2a", 0.5809, 0, 0.4243], ["Au", "4b", 0.2524, 0.3077, 0.7796], ["Au", "4b", 0.2738, 0.1739, 0.2833], ["Au", "4b", 0.4584, 0.3858, 0.4685], ["Al", "4b", 0.0367, 0.3405, 0.0586]], "relaxed_in": "r²SCAN", "starting_structure": "a calculated one from the Alexandria database"}, "ground_state": {"method": "r²SCAN", "program": "our DFT code", "energy_above_hull_meV_per_atom": 73, "magnetic_order": "antiferromagnetic"}, "notes_on_the_results": {"notes": ["Within 1.5 eV of the Fermi level the density of states, per eV and atom and averaged over about 0.1 eV, is highest (0.58) at −0.70 eV. Within 1.5 eV of the Fermi level it is lowest (0.31) at +1.00 eV."]}, "run_times": {"this_property": ["Our DFT code, r²SCAN single point with density of states (22 atoms, 180 k-points, 1,089-point k-mesh for the density of states, spin-polarised): 5.0 min on 16 vCPUs (AMD EPYC)."]}}